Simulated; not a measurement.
{"property": "core-level binding energies and their shifts (XPS)", "surface": "bare monoclinic HfO₂(-111)", "species": "W(CO)6 (hexacarbonyltungsten), adsorbed whole. 3 of its O are each bonded to 1 Hf of the surface; 1 of its C is bonded to 1 O of the surface.", "structure_from": "r²SCAN+rVV10 in our DFT code relaxed it, after a search with a learned potential. It's the lowest structure found in which the adsorbate stays whole, and its reactions, which may lead lower, weren't searched for. In that functional it lies at -1.52 eV from the clean slab and the free adsorbate.", "series": ["Core levels after adsorption of the metal carbonyls on bare monoclinic HfO₂(-111), changing the metal", "Core levels after adsorption of compounds of W on bare monoclinic HfO₂(-111), changing the ligands", "Core levels after adsorption of W(CO)6 on bare oxides, changing the oxide", "Core levels after adsorption of W(CO)6 on monoclinic HfO₂(-111), changing how the surface is ended"], "slab": "The slab was cut from the bulk crystal, with 3 trilayers, of which the lowest is held. Its back is bare and relaxed. Here its cell has 78 O, 36 Hf, W and 6 C in all, on 1.31 nm², which makes 0.76 of the added species per nm².", "definition": "A binding energy is the energy that takes one electron out of that atom's core shell, with the other electrons relaxed and the nuclei held, as in the main line of an X-ray photoelectron spectrum (XPS). It counts from the clean face's vacuum level, with the substrate's own lines held where they are on the clean face, as spectra are aligned in practice. A measured spectrum counts from the sample's Fermi level, and so lies several eV lower, so it's the distances between the lines here, the substrate's included, that compare with one. A shift is this line less the other, so that a positive one is a higher binding energy. Its initial-state part is the change in the depth of the shell's Kohn–Sham level without a hole, and its final-state part is the rest, which is negative where the hole is better screened. Satellites, multiplets and vibrations are left out.", "method": "Plane-wave PAW DFT in VASP 6.6.1, in r²SCAN, HSE06 and PBEsol, all on that one structure, with a cutoff of 450 eV, real-space projectors, Gaussian smearing of 0.05 eV, the Γ point, and the Coulomb kernel cut off across the vacuum. The PAW files are O, Hf_sv_GW, W_sv_GW and C. Each energy is the difference of two self-consistent total energies, with and without the hole (ΔSCF). The hole is spherical and has no spin, and the rest of the core is frozen. The runs have no spin. The electron leaves the slab. Our own classical correction turns the thin slab, with a hole in every cell, into a thick solid with one hole. It treats the hole as a charge in a layered dielectric (after Komsa and Pasquarello, Phys. Rev. Lett. 110, 095505, 2013), whose permittivity is the slab's own answer to a field in r²SCAN. With a hole the bands' fillings are held, with few or no empty bands, so VASP's warnings of too few bands and of their order are expected. The energy is minimised until a step gains under 3 meV, or for at most 16 steps (twice, if those still gain over 30), in PBEsol from the ground state's orbitals, and then in each other functional from the last one's. That aims at the state which grows out of the ground state, though where the hole pulls an empty level down, electrons can drift into it. Charges are Bader's, from critic2, and count the hole's own. They're only a rough guide to a shift, since a hole makes its atom's basin swell, and the border between two atoms of one element moves easily. So a species' gain of Bader electrons overstates what the hole draws from the slab, most of all where its atom is bonded to the surface. A bond here is a distance within about 0.4 Å of the sum of two covalent radii.", "scale": "The calculation gives only differences, so each functional is made to match one measured line of each element, which no shift depends on: W 4f7/2 at 31.4 eV from the Fermi level in tungsten (as given by the X-Ray Data Booklet), with HSE06 made to match r²SCAN on a smaller cell of it; O 1s at 539.9 eV in H2O gas (as given by Ozaki et al., 2016); C 1s at 290.84 eV in CH4 gas (as given by Wang and Chong, 2025); Hf 4f7/2 at 14.2 eV from the Fermi level in hafnium (as given by the X-Ray Data Booklet), with HSE06 made to match r²SCAN on HfCl4 gas instead. ", "known_errors": "Our lab check was on OH, water and small molecules on oxides, half of them on TiO₂. r²SCAN missed 14 measured shifts between two lines of one element in one sample by 0.30 eV on average, or 11% of their mean size (HSE06 by 0.31 eV and PBEsol by 0.29 eV), and by 1.1 at most, and had the right sign in 14 of the 14 of 0.2 eV or more. It missed 4 distances between lines of unlike elements by 0.34 eV on average, or 0.16% (HSE06 by 0.26 eV and PBEsol by 0.53 eV), and by 0.5 at most. That met our own marks. It had no case like this one, with such a species on this sort of substrate, so these values' errors may be larger. A transition metal's own line in a compound is less sure: r²SCAN missed 6 measured shifts of Ti, Cr, Fe and Co between gases by 0.45 eV on average, or 18% (HSE06 by 0.30 eV). The scale of W and Hf is set in a metallic crystal, and carries over to other materials less well. On such scales r²SCAN's binding energies of gases were off from measurements by -0.1 to +0.1 eV for Sn, -1.2 to -0.3 eV for Ti, -1.1 to -0.3 eV for Cr, +0.3 to +0.4 eV for Fe and +0.2 to +0.9 eV for Co (at most 0.3%), and no other element was tested. A distance between such a line and another element's has that error too, and shifts between like compounds should be surer. On the molecules by which we chose the PAW files, r²SCAN's shifts differed on average from those of all-electron PySCF, whose whole core relaxes, by 0.07 eV for W (1%; 4 molecules; 0.03 eV in the final-state part alone), 0.03 eV for O (2%; 8 molecules; 0.05 eV in the final-state part alone), 0.05 eV for C (1%; 10 molecules; 0.03 eV in the final-state part alone) and 0.04 eV for Hf (2%; 3 molecules; 0.25 eV in the final-state part alone). In tests on a few insulators and semiconductors, a line moved by 0.03 eV on average and 0.16 at most with the holes twice as far apart, at the same coverage (21 holes, in PBEsol); by 0.03 eV on average and 0.10 at most with a thicker slab (9 holes, in PBEsol); by 0.01 eV on average and 0.08 at most with a finer k-mesh (15 holes, in PBEsol); by 0.03 eV on average and 0.13 at most with a cutoff of 600 eV and exact projectors (9 holes, in r²SCAN). Between our thin slabs of one compound, the distance of the substrate's own lines from each other varies by up to about 0.4 eV (0.7 in SrTiO₃). No shift of a surface species from a free molecule was checked against measurements, and such a one also has the error of the face's vacuum level. The lines are for this coverage, and include the field of the species in the other cells. In three PBEsol tests outside metals, a quarter of the coverage moved a line by 0.14 to 0.37 eV, or 14 to 27% of the species' change to the vacuum level. A line also depends on its structure: bonds 0.02 Å shorter moved one molecule's Hf 4f by 0.22 eV.", "substrate": {"about": "Its own lines are of a hole on one atom near the clean slab's middle, which is only 4 Å under its outermost atoms, moved by their initial-state shifts to the mean of that element's atoms there.", "binding_energy_eV": {"Hf 4f7/2": {"r²SCAN": 21.57, "HSE06": 21.54, "PBEsol": 21.24}, "O 1s": {"r²SCAN": 535.48, "HSE06": 535.48, "PBEsol": 535.65}}, "standard_deviation_of_those_atoms'_levels_in_r²SCAN_eV": {"Hf": 0.1, "O": 0.33}, "electronic_permittivity_in_the_slab's_middle_in_r²SCAN": 4.5, "change_of_the_vacuum_level_from_the_clean_face's_in_r²SCAN_eV": 0.37}, "lines": [{"line": "W 4f7/2", "atom": "W1", "which_is": "W in W(CO)6, bonded to 6 C", "atoms_like_it_with_itself": 1, "bond_lengths_ang": {"C": [1.96, 1.98, 2.04, 2.05, 2.1, 2.2]}, "height_over_the_clean_face's_outermost_heavy_atom_ang": 2.8, "binding_energy_eV": {"r²SCAN": 36.6, "HSE06": 36.39, "PBEsol": 36.5}, "in_r²SCAN": {"bader_charge_without_and_with_the_hole_e": [1.59, 1.31], "species'_gain_of_bader_electrons_with_the_hole": 0.16, "correction_for_the_hole's_images_already_included_eV": 2.82}}, {"line": "O 1s", "atom": "O2", "which_is": "O in W(CO)6, bonded to C, and to Hf of the surface", "atoms_like_it_with_itself": 1, "bond_lengths_ang": {"C": [1.27], "surface Hf": [2.17]}, "height_over_the_clean_face's_outermost_heavy_atom_ang": 1.2, "binding_energy_eV": {"r²SCAN": 536.5, "HSE06": 536.49, "PBEsol": 536.58}, "shifts": [{"from": "the substrate's own line", "eV": {"r²SCAN": 1.02, "HSE06": 1.01, "PBEsol": 0.92}, "initial-state_part_in_r²SCAN_eV": 0.4, "final-state_part_in_r²SCAN_eV": 0.62}], "in_r²SCAN": {"bader_charge_without_and_with_the_hole_e": [-1.23, -0.74], "species'_gain_of_bader_electrons_with_the_hole": 0.26, "correction_for_the_hole's_images_already_included_eV": 2.66}}, {"line": "O 1s", "atom": "O3", "which_is": "O in W(CO)6, bonded to C, and to Hf of the surface", "atoms_like_it_with_itself": 2, "bond_lengths_ang": {"C": [1.17], "surface Hf": [2.41]}, "height_over_the_clean_face's_outermost_heavy_atom_ang": 1.3, "binding_energy_eV": {"r²SCAN": 538.29, "HSE06": 538.26, "PBEsol": 538.28}, "shifts": [{"from": "the substrate's own line", "eV": {"r²SCAN": 2.81, "HSE06": 2.77, "PBEsol": 2.63}, "initial-state_part_in_r²SCAN_eV": 2.32, "final-state_part_in_r²SCAN_eV": 0.49}], "in_r²SCAN": {"bader_charge_without_and_with_the_hole_e": [-1.23, -0.76], "species'_gain_of_bader_electrons_with_the_hole": 0.15, "range_of_the_like_atoms'_initial-state_shifts_from_this_one_eV": [0.0, 0.07], "correction_for_the_hole's_images_already_included_eV": 2.79}}, {"line": "C 1s", "atom": "C4", "which_is": "C in W(CO)6, bonded to O and W, and to O of the surface", "atoms_like_it_with_itself": 1, "bond_lengths_ang": {"O": [1.27], "W": [2.2], "surface O": [1.33]}, "height_over_the_clean_face's_outermost_heavy_atom_ang": 1.2, "doubt": "Its energy was slow to settle, probably as electrons drifted into a level that the hole pulls down. So every functional's value may include some or all of that transfer, and a measured line may be split, or lie higher. ", "binding_energy_eV": {"r²SCAN": 292.28, "HSE06": 292.6, "PBEsol": 292.27}, "in_r²SCAN": {"bader_charge_without_and_with_the_hole_e": [1.21, 0.37], "species'_gain_of_bader_electrons_with_the_hole": 0.7, "correction_for_the_hole's_images_already_included_eV": 2.72}}, {"line": "O 1s", "atom": "O5", "which_is": "O in W(CO)6, bonded to C", "atoms_like_it_with_itself": 1, "bond_lengths_ang": {"C": [1.15]}, "height_over_the_clean_face's_outermost_heavy_atom_ang": 5.4, "binding_energy_eV": {"r²SCAN": 537.99, "HSE06": 538.03, "PBEsol": 537.98}, "shifts": [{"from": "the substrate's own line", "eV": {"r²SCAN": 2.51, "HSE06": 2.54, "PBEsol": 2.32}, "initial-state_part_in_r²SCAN_eV": 1.92, "final-state_part_in_r²SCAN_eV": 0.59}], "in_r²SCAN": {"bader_charge_without_and_with_the_hole_e": [-1.14, -0.68], "species'_gain_of_bader_electrons_with_the_hole": 0.16, "correction_for_the_hole's_images_already_included_eV": 2.93}}, {"line": "O 1s", "atom": "O6", "which_is": "O in W(CO)6, bonded to C", "atoms_like_it_with_itself": 2, "bond_lengths_ang": {"C": [1.15]}, "height_over_the_clean_face's_outermost_heavy_atom_ang": 2.7, "binding_energy_eV": {"r²SCAN": 538.34, "HSE06": 538.39, "PBEsol": 538.29}, "shifts": [{"from": "the substrate's own line", "eV": {"r²SCAN": 2.86, "HSE06": 2.91, "PBEsol": 2.63}, "initial-state_part_in_r²SCAN_eV": 2.27, "final-state_part_in_r²SCAN_eV": 0.59}], "in_r²SCAN": {"bader_charge_without_and_with_the_hole_e": [-1.15, -0.69], "species'_gain_of_bader_electrons_with_the_hole": 0.14, "range_of_the_like_atoms'_initial-state_shifts_from_this_one_eV": [0.0, 0.26], "correction_for_the_hole's_images_already_included_eV": 2.83}}, {"line": "C 1s", "atom": "C7", "which_is": "C in W(CO)6, bonded to O and W", "atoms_like_it_with_itself": 5, "bond_lengths_ang": {"O": [1.14], "W": [2.1]}, "height_over_the_clean_face's_outermost_heavy_atom_ang": 4.1, "binding_energy_eV": {"r²SCAN": 292.21, "HSE06": 292.66, "PBEsol": 292.13}, "in_r²SCAN": {"bader_charge_without_and_with_the_hole_e": [0.92, 0.38], "species'_gain_of_bader_electrons_with_the_hole": 0.16, "range_of_the_like_atoms'_initial-state_shifts_from_this_one_eV": [-0.41, 0.1], "correction_for_the_hole's_images_already_included_eV": 2.87}}, {"line": "Hf 4f7/2", "atom": "Hf8", "which_is": "surface Hf bonded to 6 O, and to O of the species", "atoms_like_it_with_itself": 3, "bond_lengths_ang": {"O": [2.05, 2.09, 2.1, 2.15, 2.21, 2.23], "species O": [2.41]}, "height_over_the_clean_face's_outermost_heavy_atom_ang": -1.1, "binding_energy_eV": {"r²SCAN": 21.75, "HSE06": 21.74, "PBEsol": 21.4}, "shifts": [{"from": "the substrate's own line", "eV": {"r²SCAN": 0.18, "HSE06": 0.21, "PBEsol": 0.16}, "initial-state_part_in_r²SCAN_eV": 0.15, "final-state_part_in_r²SCAN_eV": 0.03}], "in_r²SCAN": {"bader_charge_without_and_with_the_hole_e": [2.66, 2.8], "range_of_the_like_atoms'_initial-state_shifts_from_this_one_eV": [-0.17, 0.01], "correction_for_the_hole's_images_already_included_eV": 2.42}}, {"line": "O 1s", "atom": "O9", "which_is": "surface O bonded to 2 Hf, and to C of the species", "atoms_like_it_with_itself": 1, "bond_lengths_ang": {"Hf": [2.12, 2.28], "species C": [1.33]}, "height_over_the_clean_face's_outermost_heavy_atom_ang": 0.1, "binding_energy_eV": {"r²SCAN": 536.74, "HSE06": 536.73, "PBEsol": 536.84}, "shifts": [{"from": "the substrate's own line", "eV": {"r²SCAN": 1.26, "HSE06": 1.24, "PBEsol": 1.19}, "initial-state_part_in_r²SCAN_eV": 0.76, "final-state_part_in_r²SCAN_eV": 0.5}], "in_r²SCAN": {"bader_charge_without_and_with_the_hole_e": [-1.3, -0.78], "correction_for_the_hole's_images_already_included_eV": 2.59}}], "agreement_of_the_functionals": {"shifts_whose_sign_they_agree_on": 6, "shifts_whose_sign_they_disagree_on": 0, "their_mean_span": "0.15 eV, or 8% of the shifts' mean size"}, "clean_face's_top_atoms'_binding_energies_in_r²SCAN_eV": ["O bonded to 2 Hf, 0.0 Å deep: 534.35", "Hf bonded to 6 O, 1.4 Å deep: 21.67", "O bonded to 3 Hf, 0.5 Å deep: 535.17", "Hf bonded to 7 O, 1.4 Å deep: 21.33", "O bonded to 4 Hf, 2.2 Å deep: 535.37", "O bonded to 3 Hf, 1.0 Å deep: 535.04", "O bonded to 3 Hf, 2.5 Å deep: 535.28"], "structure": {"about": "In Å, with z along the outward normal. The atoms with lines are numbered, and the rest of the species and the slab's nearest atoms follow.", "cell_ang": [[11.87, 0.0, 0.0], [-4.945, 11.033, 0.0], [0.0, 0.0, 25.0]], "atoms": ["W1 0.00 0.00 0.00", "O2 -1.62 2.15 -1.60", "O3 -2.24 -1.53 -1.54", "C4 -0.60 1.38 -1.60", "O5 0.61 -1.84 2.53", "O6 2.68 1.73 -0.19", "C7 -1.15 1.22 1.26", "Hf8 -2.32 -1.63 -3.95", "O9 0.00 1.39 -2.79", "C 1.73 1.11 -0.01", "C 0.81 -1.31 -1.20", "O 1.11 -2.18 -1.95", "C 0.41 -1.18 1.62", "O -1.81 1.84 1.95", "C -1.53 -0.97 -0.79", "O -2.27 -1.98 -5.97", "O -3.52 -3.23 -3.34", "O -0.31 -1.02 -4.07", "Hf 1.00 0.51 -4.44", "O -1.08 -3.38 -3.80", "Hf -1.81 2.38 -3.75", "O -2.88 0.45 -3.48", "O -4.35 -1.19 -4.77", "Hf 0.85 -2.85 -4.21", "O -0.73 1.52 -5.28", "O 2.84 -3.31 -3.54", "O -0.40 3.93 -3.79", "O 2.77 0.48 -3.33", "O -2.86 4.22 -3.35", "O 1.92 2.47 -4.80", "O 2.05 -1.29 -5.00", "Hf -5.34 -3.10 -4.30", "Hf -3.99 -1.11 -6.87", "Hf -2.37 -5.05 -3.76", "Hf -7.92 -1.41 -3.75", "Hf -4.77 0.82 -4.30"]}, "run_times": ["the ground state of a slab in VASP, in PBEsol and then r²SCAN and then HSE06, with its answer to a field (121 atoms): 3,681 s on 16 vCPUs (Intel Xeon).", "a core hole of a slab in VASP, in PBEsol and then r²SCAN and then HSE06, 9 runs (121 atoms): 2,169 to 5,466 s each on 16 vCPUs (AMD EPYC)."]}